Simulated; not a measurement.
{"formula": "K2Mg(H2P2O7)2·2H2O", "space_group": "P-1", "property": "large polarons", "method": {"name": "r²SCAN, by Fröhlich's model and Feynman's solution of it, from the band masses, the Born charges and the vibrations at Γ", "program": "dft", "known_error": "In our tests on six simple semiconductors and halides, the electrons' coupling lay within 20% of the value that follows from measurements in five (listed by Devreese, arXiv:cond-mat/0004497) and was half of it in CuCl (whose measured phonon we took from memory), and holes, edges of d or f bands and compounds of Pb, Bi or Po weren't tested."}, "notes": ["Masses are in electron masses, at the polar phonons' energy from each band edge, and α is the Fröhlich coupling. The model leaves out short-range forces, which can trap a carrier whatever its α.", "Here k is in the reciprocal vectors of the cell that is given.", "The remaining notes are on the crystal's structure and ground state.", "The gap in r²SCAN is typically 20 to 30% too narrow, by our tests."], "values": {"electron_frohlich_coupling": 3.38, "electron_polaron_binding_meV": 205, "electron_polaron_mass_m_e": 1.1, "hole_frohlich_coupling": null, "hole_polaron_binding_meV": null, "hole_polaron_mass_m_e": null, "mean_longitudinal_polar_phonon_meV": 58}, "structure": {"cell": {"a": 6.829, "b": 7.374, "c": 7.58, "alpha": 80.6, "beta": 72.13, "gamma": 82.76}, "sites": [["K", "2i", 0.3832, 0.7593, 0.2063], ["Mg", "1a", 0, 0, 0], ["H", "2i", 0.118, 0.3119, 0.782], ["H", "2i", 0.1298, 0.1748, 0.6406], ["H", "2i", 0.2552, 0.4499, 0.0288], ["H", "2i", 0.4463, 0.2259, 0.4248], ["P", "2i", 0.1772, 0.2237, 0.2532], ["P", "2i", 0.2514, 0.6845, 0.7413], ["O", "2i", 0.056, 0.2047, 0.7668], ["O", "2i", 0.0642, 0.7269, 0.6483], ["O", "2i", 0.2005, 0.1032, 0.1053], ["O", "2i", 0.2372, 0.8215, 0.8712], ["O", "2i", 0.2477, 0.4852, 0.83], ["O", "2i", 0.2644, 0.1432, 0.4108], ["O", "2i", 0.2707, 0.4125, 0.1609], ["O", "2i", 0.4365, 0.7101, 0.5601]], "relaxed_in": "r²SCAN", "starting_structure": "a measured one from the Crystallography Open Database"}, "ground_state": {"method": "r²SCAN", "program": "dft", "energy_above_hull_meV_per_atom": 0, "magnetic_order": "none"}, "notes_on_the_results": {"notes": ["ε∞ is 2.24 and ε₀ is 5.50, and 1/ε∞ − 1/ε₀, as a mean over directions, is 0.264. The longitudinal polar modes that screen most lie between 12 and 171 meV. One mean stands for them only roughly.", "Electrons, at Γ: the conductivity mass is 0.53, and α uses ⟨√m⟩² = 0.53. Summed over the polar modes, α is 3.38, and with a mean phonon of 58 meV the length √(ħ/2mω) is 11.2 Å. The polaron is bound by 205 meV, and its mass is 1.1.", "Holes, at a point near k = (−0.31, 0.27, 0.37): the conductivity mass is 15, and α uses ⟨√m⟩² = 17. Summed over the polar modes, α is 19.03, and with a mean phonon of 58 meV the length √(ħ/2mω) is 2.0 Å. The polaron is bound by 2390 meV, and its mass is 37000. The polaron's binding and mass are unsure, since so strongly coupled a carrier may well trap itself and hop, which a large polaron's model doesn't describe. None of these numbers for the holes counts as a value, since in r²SCAN another valley at Γ, or a flat stretch of the band, lies within 0.05 eV of their edge, and the model leaves that out."]}, "run_times": {"this_property": ["r²SCAN DFPT Γ-point phonons, permittivity and Born charges with their ground state (31 atoms, 36 k-points, further k-points of its own for the field's response): 91 s on 16 vCPUs (AMD EPYC).", "r²SCAN single point with band energies, 5 runs (31 atoms, 36 k-points): from 7 s (bands at 7 k-points) to 27 s (bands at 393 k-points) on 16 vCPUs (AMD EPYC), summing to 67 s.", "Together these used 42 vCPU-minutes."]}}